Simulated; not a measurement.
{"formula": "AgSbSO2F6", "space_group": "P2_1/c", "property": "dielectric response", "method": {"name": "r²SCAN perturbation theory, at 0 K", "program": "dft", "known_error": "In our tests against measurements, in r²SCAN, electronic permittivities under 5, in transition metals' compounds, were typically 10% off (4 crystals), and static ones under 20 were 4% off (85, mostly measured at room temperature)."}, "notes": ["The indices and the reflectance, at normal incidence, hold well below the gap and above the vibrations, and the polarisability is by Clausius and Mossotti's relation. A single permittivity is a mean over directions, and the single index and the reflectance follow from the mean electronic permittivity. The principal indices are listed lowest first, and the birefringence is their spread.", "Tensors have x along a and y in the plane of a and b, and a Born tensor is that of the atom at its site's listed position, with a row for each direction of the field. An element's sites are numbered in the structure's order.", "The listed frequencies are harmonic, at Γ and transverse, with each degenerate set given once. Stability away from Γ wasn't calculated.", "The values leave out spin–orbit coupling.", "The remaining notes are on the crystal's structure and ground state.", "r²SCAN puts Cu's and Ag's filled d levels too high, so such a compound's gap is typically 1 to 2 eV too narrow, and can close.", "With spin–orbit coupling a gap in r²SCAN is usually too narrow, so it needn't be nearer the real one than the gap without."], "caution": "The crystal's structure or ground state is in some doubt; see the notes after the results.", "values": {"static_permittivity": 5.15, "electronic_permittivity": 2.38, "ionic_permittivity": 2.78, "refractive_index": 1.54, "principal_refractive_indices": [1.502, 1.543, 1.579], "birefringence": 0.076, "reflectance_below_the_gap": 0.045, "electronic_polarisability_Å3_per_formula_unit": 12.6, "static_permittivity_tensor": [[5.18, 0, -0.1], [0, 4.99, 0], [-0.1, 0, 5.3]], "electronic_permittivity_tensor": [[2.26, 0, 0.02], [0, 2.38, 0], [0.02, 0, 2.49]], "born_charges_e": [{"site": "Ag", "mean": 1.42, "tensor": [[1.29, 0, 0.01], [0.08, 1.41, 0.01], [0, -0.01, 1.56]]}, {"site": "Sb", "mean": 4.18, "tensor": [[4.07, 0.06, -0.03], [-0.26, 4.19, -0.18], [-0.02, -0.03, 4.29]]}, {"site": "S", "mean": 1.7, "tensor": [[0.99, 0.01, 0.09], [0.03, 1.76, 0.62], [0.11, 0.36, 2.37]]}, {"site": "O1", "mean": -0.81, "tensor": [[-0.31, -0.01, -0.07], [0.02, -0.55, 0.45], [-0.03, -0.21, -1.56]]}, {"site": "O2", "mean": -0.86, "tensor": [[-0.29, 0.06, -0.04], [0.08, -1.25, 0.34], [-0.08, 0.77, -1.04]]}, {"site": "F1", "mean": -0.94, "tensor": [[-1.2, -0.06, 0.37], [-0.04, -0.66, 0.14], [0.23, 0.11, -0.97]]}, {"site": "F2", "mean": -0.92, "tensor": [[-0.66, -0.12, -0.01], [-0.16, -1.41, 0.06], [-0.02, 0.15, -0.7]]}, {"site": "F3", "mean": -0.96, "tensor": [[-0.99, 0.02, -0.23], [0, -0.72, 0.01], [-0.27, 0.05, -1.15]]}, {"site": "F4", "mean": -0.97, "tensor": [[-1.04, 0.16, 0.24], [0.11, -0.71, -0.13], [0.27, -0.1, -1.17]]}, {"site": "F5", "mean": -0.93, "tensor": [[-0.7, 0.12, 0.03], [0.17, -1.39, 0.05], [0.04, 0.13, -0.7]]}, {"site": "F6", "mean": -0.92, "tensor": [[-1.17, 0.09, -0.37], [0, -0.65, 0], [-0.22, 0.04, -0.93]]}], "infrared_active_frequencies_cm-1": [26, 44, 44, 57, 60, 62, 68, 68, 71, 78, 80, 83, 84, 92, 94, 98, 99, 99, 101, 106, 117, 122, 123, 126, 130, 139, 142, 169, 177, 181, 188, 192, 201, 252, 256, 265, 267, 269, 273, 275, 276, 279, 288, 289, 293, 519, 527, 542, 554, 555, 572, 611, 612, 617, 623, 626, 628, 630, 645, 1147, 1152, 1294, 1313], "permittivity_that_each_adds": [0.03, 0.0, 0.13, 0.0, 0.0, 0.25, 0.06, 0.31, 0.13, 0.11, 0.07, 0.12, 0.01, 0.03, 0.03, 0.05, 0.0, 0.0, 0.01, 0.02, 0.03, 0.07, 0.13, 0.02, 0.14, 0.2, 0.0, 0.01, 0.01, 0.0, 0.01, 0.01, 0.0, 0.08, 0.07, 0.04, 0.03, 0.04, 0.07, 0.01, 0.05, 0.09, 0.0, 0.01, 0.0, 0.02, 0.0, 0.0, 0.0, 0.0, 0.0, 0.0, 0.0, 0.08, 0.08, 0.07, 0.0, 0.0, 0.0, 0.0, 0.0, 0.01, 0.02], "other_optical_frequencies_cm-1": [22, 27, 28, 36, 48, 49, 51, 58, 65, 66, 70, 70, 79, 80, 83, 85, 87, 94, 97, 101, 101, 103, 106, 118, 120, 125, 126, 130, 135, 135, 171, 177, 182, 190, 191, 205, 253, 259, 268, 271, 272, 278, 280, 281, 282, 287, 288, 292, 519, 527, 543, 546, 549, 556, 613, 614, 619, 624, 628, 634, 635, 646, 1147, 1152, 1296, 1326], "highest_polar_longitudinal_frequency_cm-1": 1331}, "structure": {"cell": {"a": 7.535, "b": 8.099, "c": 13.231, "beta": 123.58}, "sites": [["Ag", "4e", 0.2068, 0.2426, 0.4666], ["Sb", "4e", 0.132, 0.7407, 0.3742], ["S", "4e", 0.5019, 0.575, 0.7259], ["O", "4e", 0.3639, 0.0459, 0.6449], ["O", "4e", 0.4174, 0.0707, 0.1508], ["F", "4e", 0.0789, 0.6925, 0.4958], ["F", "4e", 0.0698, 0.5344, 0.881], ["F", "4e", 0.1588, 0.2008, 0.2479], ["F", "4e", 0.1745, 0.714, 0.7481], ["F", "4e", 0.2005, 0.5146, 0.3747], ["F", "4e", 0.4245, 0.7188, 0.9928]], "relaxed_in": "r²SCAN", "starting_structure": "a calculated one from the Materials Project"}, "ground_state": {"method": "r²SCAN", "program": "dft", "energy_above_hull_meV_per_atom": 1, "magnetic_order": "none"}, "notes_on_the_results": {"notes": ["Of the 2.78 that the ions add to the mean permittivity, 0.31 comes from the vibration at 68 cm⁻¹ (kinetic energy 42% F, 33% Ag and 15% O) and 0.25 from that at 62 cm⁻¹ (48% F and 38% Ag). The lowest vibration that adds 0.1 or more is at 44 cm⁻¹ (54% F, 15% Ag, 13% O and 13% S), and adds 0.13. The polar vibrations' mean frequency, weighted by what each adds and taken over inverse squares, is 89 cm⁻¹. That leaves out those under 44 cm⁻¹, which together add only 0.03.", "The lowest optical vibration's kinetic energy is 32% Sb, 32% Ag and 29% F, and the highest one's 57% O and 42% S.", "The structure's symmetry forbids piezoelectricity.", "The remaining notes are on the crystal's structure and ground state.", "The ground state's band edges weren't searched for again with spin–orbit coupling, so its gap with that may be too wide."]}, "run_times": {"this_property": ["r²SCAN DFPT Γ-point phonons, permittivity and Born charges with their ground state (44 atoms, 24 k-points, further k-points of its own for the field's response): 3.3 min on 16 vCPUs (AMD EPYC)."]}}